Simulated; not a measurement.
{"material": "GaSe on MoTeS", "family": "stacked monolayers of unlike semiconductors", "design": {"first": "MoTeS", "second": "GaSe"}, "what": "The band offsets of one monolayer on another. The barrier for an electron is the second sheet's conduction edge less the first's, and for a hole the first's valence edge less the second's. Where a sheet's two faces are of different elements, the one named last faces the other sheet. A polar sheet's free structure may be given either way up. No sheet's stability was tested. Structures are Cartesian, in Å.", "method": "Each free sheet is relaxed in r²SCAN+rVV10 within its structure type, after a rough relaxation in PBEsol. Its band edges against the vacuum are HSE06's, with r²SCAN's shift by spin–orbit coupling. A slightly strained common cell, relaxed in r²SCAN+rVV10, adds the dipole that joining makes. It stands for a twisted or incommensurate stack, on which the spacing and binding depend. The sheets' mixing of states and screening of each other are left out, as are excitons, and an alloy is one ordered cell. All is in VASP, without spin polarisation.", "check_against_measurements": {"summary": "No barrier for electrons was scored against a measurement in this family. Five between dichalcogenides of Mo, W or Pt were missed by 0.07 eV on average (Baranowski 2017, Li 2021, Catanzaro 2023, Zhao 2024, Zhang 2025). The one that was found for another sheet, from MoS₂ into BN, is converted from two measurements for holes that disagree (Xing 2020, Huberich 2026), and the calculation is 1.3 eV under their mean. The barrier for holes failed its check, mostly through doubtful measurements that it missed by up to 2.8 eV, as from WSe₂ into SnS₂ (Zribi 2019). It was 0.4 to 0.5 eV too small into BN from three dichalcogenides (Ulstrup 2019, Sushko 2020, Magorrian 2022), and 0.4 too large from MoSe₂ into PbI₂ (Xiao 2020). From WS₂ into GaS it is 0.97 eV, against 0.58 for stoichiometric GaS and 0.92 for a sulphur-poor film (Lu 2021). The least change below is a guess from those misses. No binding energy was checked.", "properties": {"barrier for electrons": {"bar": "unchecked", "least_change_taken_as_resolved": "0.6 eV"}}, "failed": {"barrier for holes": "an error in a change of 1.12 eV, against a bar of 0.35 and 1.07 for predicting no change, mostly through three doubtful measurements among nine"}}, "caution": "Some of these results are doubtful; see the notes after them.", "first": {"name": "MoTeS", "formula": "MoTeS", "structure_type": "trigonal prisms, like MoS₂", "edges_against_the_facing_vacuum_eV": {"r2SCAN": {"valence": -6.036, "conduction": -4.918}, "HSE06": {"valence": -6.316, "conduction": -4.807}, "HSE06_with_spin_orbit_shift": {"valence": -6.302, "conduction": -4.812}}, "edges_in_this_cell's_zone": ["0.06 Å⁻¹ from Γ", "K"], "gap_eV": 1.49, "least_direct_gap_eV": 1.747, "vacuum_rise_from_far_to_facing_side_eV": 1.564, "before_relaxing": {"symbols": ["S", "Mo", "Te"], "cell": [[3.1571, 0.0, 0.0], [-1.57855, 2.734129, 0.0], [0.0, 0.0, 17.622371]], "positions": [[-0.0, 1.822753, 7.0], [0.0, 0.0, 8.576602], [-0.0, 1.822753, 10.622371]]}, "relaxed": {"symbols": ["S", "Mo", "Te"], "cell": [[3.353592, 0.0, 0.0], [-1.676796, 2.904296, 0.0], [0.0, 0.0, 17.358721]], "positions": [[-0.0, 1.936197, 7.0], [-0.0, 0.0, 8.468787], [-0.0, 1.936197, 10.358721]]}}, "second": {"name": "GaSe", "formula": "GaSe", "structure_type": "like GaSe, with pairs of bonded cations", "edges_against_the_facing_vacuum_eV": {"r2SCAN": {"valence": -6.069, "conduction": -3.491}, "HSE06": {"valence": -6.356, "conduction": -3.353}, "HSE06_with_spin_orbit_shift": {"valence": -6.333, "conduction": -3.35}}, "edges_in_this_cell's_zone": ["0.28 Å⁻¹ from Γ", "Γ"], "gap_eV": 2.983, "least_direct_gap_eV": 3.05, "vacuum_rise_from_far_to_facing_side_eV": 0.0, "before_relaxing": {"symbols": ["Se", "Ga", "Ga", "Se"], "cell": [[3.7268, 0.0, 0.0], [-1.8634, 3.227503, 0.0], [0.0, 0.0, 18.655148]], "positions": [[0.0, 2.151669, 7.0], [0.0, 0.0, 8.107574], [0.0, 0.0, 10.547574], [0.0, 2.151669, 11.655148]]}, "relaxed": {"symbols": ["Se", "Ga", "Ga", "Se"], "cell": [[3.751026, 0.0, 0.0], [-1.875513, 3.248484, 0.0], [0.0, 0.0, 18.760122]], "positions": [[-0.0, 2.165656, 7.0], [-0.0, 0.0, 8.164081], [-0.0, 0.0, 10.596041], [-0.0, 2.165656, 11.760122]]}}, "alignment": "type I, with both carriers lowest in MoTeS", "barriers_from_first_into_second_eV": {"electron": 1.357, "hole": 0.136}, "stack": {"principal_strains": [[-0.0155, -0.0155], [0.0163, 0.0163]], "spacing_A": 3.37, "rigid_binding_meV_per_A2": 14.86, "rise_of_second_sheet_by_the_dipole_eV": -0.105, "before_relaxing": {"symbols": ["S", "Mo", "Te", "S", "Mo", "Te", "S", "Mo", "Te", "S", "Mo", "Te", "Se", "Ga", "Ga", "Se", "Se", "Ga", "Ga", "Se", "Se", "Ga", "Ga", "Se"], "cell": [[6.602912, 0.0, 0.0], [-3.301456, 5.71829, 0.0], [0.0, 0.0, 25.457843]], "positions": [[0.0, 1.906096, 10.358721], [0.0, 0.0, 8.889934], [0.0, 1.906096, 7.0], [-1.650728, 4.765241, 10.358721], [-1.650728, 2.859145, 8.889934], [-1.650728, 4.765241, 7.0], [3.301456, 1.906096, 10.358721], [3.301456, 0.0, 8.889934], [3.301456, 1.906096, 7.0], [1.650728, 4.765241, 10.358721], [1.650728, 2.859145, 8.889934], [1.650728, 4.765241, 7.0], [2.510971, 0.17, 18.457843], [3.611456, 2.076097, 17.293762], [3.611456, 2.076097, 14.861802], [2.510971, 0.17, 13.697721], [-0.790485, 2.076097, 18.457843], [0.31, 3.982193, 17.293762], [0.31, 3.982193, 14.861802], [-0.790485, 2.076097, 13.697721], [2.510971, 3.982193, 18.457843], [0.31, 0.17, 17.293762], [0.31, 0.17, 14.861802], [2.510971, 3.982193, 13.697721]]}, "relaxed": {"symbols": ["S", "Mo", "Te", "S", "Mo", "Te", "S", "Mo", "Te", "S", "Mo", "Te", "Se", "Ga", "Ga", "Se", "Se", "Ga", "Ga", "Se", "Se", "Ga", "Ga", "Se"], "cell": [[6.602912, 0.0, 0.0], [-3.301456, 5.71829, 0.0], [0.0, 0.0, 25.47614]], "positions": [[0.006087, 1.903357, 10.389489], [-0.002911, -0.003305, 8.911951], [-0.001294, 1.904491, 7.0], [-1.6566, 4.758404, 10.401011], [-1.651982, 2.855507, 8.913247], [-1.653845, 4.762618, 7.000681], [3.300835, 1.906249, 10.405171], [3.2946, 0.000401, 8.913789], [3.299358, 1.904806, 7.000699], [1.641593, 4.769766, 10.396414], [1.651857, 2.860318, 8.912074], [1.646488, 4.765079, 7.000269], [2.513092, 0.170619, 18.47614], [3.613576, 2.078181, 17.336808], [3.611742, 2.076401, 14.908268], [2.517636, 0.176483, 13.761744], [-0.787461, 2.077774, 18.47465], [0.313674, 3.985175, 17.335507], [0.312968, 3.985189, 14.898472], [-0.799311, 2.078195, 13.7765], [2.513278, 3.984397, 18.475972], [0.31344, 0.172285, 17.335171], [0.314083, 0.169278, 14.897805], [2.51929, 3.975132, 13.766325]]}}, "notes_on_the_results": {"warnings": ["One barrier is too near zero for this method to settle the type of alignment."]}, "run_times": ["r²SCAN+rVV10 relaxation of a free sheet in VASP, on 10×10 k-points (3 atoms): 472 s on 16 vCPUs (Intel Xeon).", "r²SCAN and HSE06 bands of a free sheet in VASP, on 18×18 k-points (3 atoms): 262 s on 16 vCPUs (Intel Xeon).", "r²SCAN bands of a free sheet with spin–orbit coupling in VASP, on 36×36 k-points (3 atoms): 470 s on 16 vCPUs (Intel Xeon).", "r²SCAN+rVV10 relaxation of a free sheet in VASP, on 9×9 k-points (4 atoms): 320 s on 16 vCPUs (AMD EPYC).", "r²SCAN and HSE06 bands of a free sheet in VASP, on 12×12 k-points (4 atoms): 232 s on 16 vCPUs (AMD EPYC).", "r²SCAN bands of a free sheet with spin–orbit coupling in VASP, on 24×24 k-points (4 atoms): 278 s on 16 vCPUs (AMD EPYC).", "r²SCAN+rVV10 search for the stack's spacing in VASP, on 4×4 k-points (24 atoms): 286 s on 16 vCPUs (AMD EPYC).", "r²SCAN+rVV10 relaxation of the stack in VASP, on 4×4 k-points (24 atoms): 697 s on 16 vCPUs (AMD EPYC).", "r²SCAN+rVV10 energy and dipole of the stack in VASP, on 4×4 k-points (24 atoms): 254 s on 16 vCPUs (AMD EPYC).", "r²SCAN+rVV10 energy and dipole of the stack's lower sheet in VASP, on 4×4 k-points (12 atoms): 325 s on 16 vCPUs (AMD EPYC).", "r²SCAN+rVV10 energy and dipole of the stack's upper sheet in VASP, on 4×4 k-points (12 atoms): 215 s on 16 vCPUs (AMD EPYC)."]}